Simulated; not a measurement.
{"formula": "GdNi4As2", "space_group": "P4_2/mnm", "property": "orbital make-up of the electronic states", "method": {"name": "r²SCAN, with Löwdin's projections of the states", "program": "our DFT code", "known_error": "In our tests on 61 crystals, our DFT code and VASP agreed within 0.05 eV on a centre and 1 point on a share nine times in ten, but another choice of orbitals often changes a share by 10 to 60% of itself, and typically moves a centre by 0.1 eV, or by 0.3 for an early metal's d and 0.7 for a metal's p."}, "notes": ["Our DFT code projects the states on free atoms' orbitals, made orthogonal by Löwdin's method, and our own script averages over energy, so counts and shares are approximate.", "A shell's centre is the mean energy of the middle 80% of its filled states, over all its element's atoms, and its marks are the means around their 10% and 90% points. Its count includes its share of the bonds, so a formally empty shell has one too.", "r²SCAN puts Gd's filled 4f states about 3 eV too high, and its empty ones too low.", "Energies are from the Fermi level, and states are counted down to −12 eV, or −17 for Gd 5d, As 4s and As 4p. A shell may have gaps between its marks, so its centre is a mean and needn't be a level. Weight in a distant band can pull a mark far out, and the centre too.", "Densities of states are of both spins, and are converged to about 5%, except beside narrow peaks and in dips. Those at the Fermi level are averaged over about 0.1 eV, so beside a steep edge they take in its tail.", "The rest of the states lies in shells that aren't named, such as most elements' outer s, or in no orbital, as between the atoms. Most metals' empty p shells aren't projected on, so their neighbours' counts and shares take in part of that weight.", "The d shell of Gd is wide enough to take in part of the neighbours' states, so its weight in the filled states and at the Fermi level can be too high.", "These states are calculated without spin–orbit coupling, which would split Gd 4f.", "The remaining notes are on the crystal's structure and ground state.", "A non-collinear magnetic order, of which none was calculated, may be lower.", "r²SCAN can choose the wrong magnetic order in a metal."], "values": {"filled_shells": {"Gd 5d": {"electrons_per_atom": 2.5, "centre_eV": null, "lower_mark_eV": null, "upper_mark_eV": -0.6}, "Gd 4f": {"electrons_per_atom": 7.1, "centre_eV": -5.09, "lower_mark_eV": -5.2, "upper_mark_eV": -4.9}, "Ni 3d": {"electrons_per_atom": 8.9, "centre_eV": -1.92, "lower_mark_eV": -3.7, "upper_mark_eV": -0.6}, "As 4s": {"electrons_per_atom": 1.5, "centre_eV": -12.37, "lower_mark_eV": -13.0, "upper_mark_eV": -8.5}, "As 4p": {"electrons_per_atom": 3.8, "centre_eV": -4.66, "lower_mark_eV": -6.6, "upper_mark_eV": -1.6}}, "states_at_the_fermi_level_per_eV_per_atom": 0.73, "mean_states_per_eV_per_atom_in_ranges_from_the_fermi_level": {"−1.5 to 0 eV": 1.36, "−0.3 to 0 eV": 0.76, "0 to 0.3 eV": 0.75, "0 to 1.5 eV": 0.43}, "shares_at_the_fermi_level_percent": {"Ni 3d": 70, "As 4p": 14, "Gd 5d": 10, "As 4s": 1, "Gd 4f": 1, "the rest": 4}, "states_at_the_fermi_level_per_eV_per_atom_of_its_element": {"Gd 5d": 0.5, "Gd 4f": 0.038, "Ni 3d": 0.89, "As 4s": 0.022, "As 4p": 0.37}}, "structure": {"cell": {"a": 7.253, "c": 3.731}, "sites": [["Gd", "2a", 0, 0, 0], ["Ni", "8i", 0.153, 0.5872, 0], ["As", "4f", 0.2812, 0.2812, 0]], "relaxed_in": "r²SCAN", "starting_structure": "a calculated one from the Open Quantum Materials Database"}, "ground_state": {"method": "r²SCAN", "program": "our DFT code", "energy_above_hull_meV_per_atom": 15, "magnetic_order": "antiferromagnetic"}, "notes_on_the_results": {"notes": ["Part of Gd 5d lies far down, among the s bands, which pull its lower mark down to −10.1 eV, and can pull its centre too, which comes out at −3.45 eV, so neither is given as a value.", "Within 1.5 eV of the Fermi level the density of states, per eV and atom and averaged over about 0.1 eV, is highest (2.11) at −1.20 eV. Within 1.5 eV of the Fermi level it is lowest (0.22) at +0.70 eV."]}, "run_times": {"this_property": ["Our DFT code, r²SCAN single point with density of states (14 atoms, 250 k-points, 1,458-point k-mesh for the density of states, spin-polarised): 1.8 min on 16 vCPUs (AMD EPYC)."]}}